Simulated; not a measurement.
{"formula": "Y4Ir2Zn", "space_group": "R-3m", "property": "relaxed structure and formation energy", "method": {"name": "r²SCAN", "program": "dft", "known_error": "On alloys and other crystals with few anions or none in our tests, it missed measured formation enthalpies by 0.05 eV per atom and volumes by 1.5% on average. Its competing phases and elements may have used any of our builds. Put on one zero, their energies agreed within 0.13 meV per atom in nine of ten, but about one magnetic run in fifty ended in another state."}, "notes": ["A learned potential took the relaxation's first steps, and DFT finished it. No distortion of lower symmetry was looked for, except any that an order of spins or orbitals brings, so the crystal may be unstable against one.", "The values with spin–orbit coupling rest on a further run, with no atom moved. All the others leave it out.", "The hull is built from a list of measured and predicted phases of these elements, in the same method. Most of those were relaxed by a learned potential and then loosely by DFT, which in a few left the potential's cell as it was.", "In our tests the cohesive energies of 22 transition metals missed by 0.4 eV per atom on average, and a compound carries its elements' errors in proportion.", "The states at the Fermi level are averaged over about 0.1 eV.", "A label such as Y1 counts that element's sites, in the structure's order.", "The formation energy is relative to hcp Y (ferromagnetic in r²SCAN, unlike the real metal; the moments lower that metal by about 40 meV per Y atom), fcc Ir and hcp Zn.", "Our list of phases has no other structure of this formula, so none was compared."], "values": {"formation_energy_eV_per_atom": -0.702, "energy_above_hull_meV_per_atom": 34, "cohesive_energy_eV_per_atom": 5.3, "band_gap_eV": 0.0, "states_at_fermi_level_per_eV_per_atom": 0.67, "unenhanced_sommerfeld_coefficient_mJ_per_K2_per_mol_of_atoms": 1.59, "density_g_per_cm3": 8.3, "volume_Å3_per_atom": 23.02, "magnetic_order": "none", "formation_energy_with_spin_orbit_eV_per_atom": -0.695, "band_gap_with_spin_orbit_eV": 0.0, "states_at_fermi_level_with_spin_orbit_per_eV_per_atom": 0.66, "dimensions_of_bonding": 3, "is_polar": false, "nearest_neighbours_Å": {"Y–Ir": 2.91, "Y–Zn": 3.01}, "neighbours": {"Y1": "4 Ir (1 at 2.91 and 3 at 3.02 Å), 1 Zn at 3.02 Å and 6 Y (3 at 3.35 and 3 at 3.42 Å)", "Y2": "4 Ir (3 at 2.94 and 1 at 3.00 Å), 3 Zn at 3.01 Å and 6 Y (3 at 3.42 and 3 at 3.54 Å)", "Ir": "8 Y at 2.91 to 3.02 Å and 3 Zn at 3.41 Å", "Zn": "8 Y (6 at 3.01 and 2 at 3.02 Å) and 6 Ir at 3.41 Å"}, "lowest_mixture_of_other_formulas": [{"formula": "Y5Ir3", "space_group": "P4/ncc", "share_of_atoms": 0.667, "formation_energy_eV_per_atom": -0.832, "structure_is_from": "the Materials Project"}, {"formula": "YZn2", "space_group": "Imma", "share_of_atoms": 0.214, "formation_energy_eV_per_atom": -0.453, "structure_is_by_analogy": true}, {"formula": "Y7Ir3", "space_group": "Pnma", "share_of_atoms": 0.119, "formation_energy_eV_per_atom": -0.713, "structure_is_by_analogy": true}], "energy_above_that_mixture_meV_per_atom": 34}, "structure": {"cell": {"a": 4.867, "c": 23.567}, "sites": [["Y", "6c", 0, 0, 0.1281], ["Y", "6c", 0, 0, 0.3789], ["Ir", "6c", 0, 0, 0.2517], ["Zn", "3a", 0, 0, 0]], "relaxed_in": "r²SCAN", "before_relaxation": {"source": "a calculated one from the Alexandria database", "space_group": "R-3m", "cell": {"a": 4.893, "c": 23.731}, "sites": [["Y", "6c", 0, 0, 0.1281], ["Y", "6c", 0, 0, 0.3792], ["Ir", "6c", 0, 0, 0.2518], ["Zn", "3a", 0, 0, 0]]}}, "notes_on_the_results": {"notes": ["No lower state came from starting with parallel or opposed spins."]}, "run_times": {"relaxation_and_ground_state": ["The learned potential PET-MAD, first guess at the structure, which DFT may not use (7 atoms): 21 s on 4 vCPUs (Intel Xeon).", "r²SCAN single point, 11 runs: from 5 s (7 atoms, 196 k-points, light settings) to 20 s (14 atoms, 98 k-points, spin-polarised, light settings) on 4 vCPUs (AMD EPYC), summing to 2.1 min.", "r²SCAN relaxation (7 atoms, 256 k-points, 4 steps): 9 s on 4 vCPUs (AMD EPYC).", "r²SCAN single point with band energies (7 atoms, 256 k-points, bands at 154 k-points): 16 s on 4 vCPUs (AMD EPYC).", "r²SCAN single point with density of states (7 atoms, 108 k-points, 864-point k-mesh for the density of states): 7 s on 4 vCPUs (AMD EPYC).", "r²SCAN+SOC single point with density of states (7 atoms, 108 k-points, 864-point k-mesh for the density of states): 16 s on 16 vCPUs (AMD EPYC).", "Together these used 16 vCPU-minutes."]}}